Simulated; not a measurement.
{"formula": "Hf4RhIn", "space_group": "P4/mmm", "property": "electric field gradients and quadrupole couplings", "method": {"name": "r²SCAN", "program": "dft", "known_error": "In our tests on 74 crystals, 83 quadrupole couplings of various elements lay typically 10% from the measured ones, and within 25% four times in five, though small ones can be far off."}, "notes": ["The gradients are for atoms at rest. Vzz is the tensor's principal value of largest size. A coupling is the size of eQVzz/h, for the isotope's tabulated quadrupole moment Q (Stone, IAEA, INDC(NDS)-0833, 2021). A site's number counts its element's sites in the structure's order.", "Spin–orbit coupling is left out, which can move the gradients at and beside Hf and In. In our tests it moved some heavy elements' by next to nothing, and Bi's in Bi₂Se₃ by over half."], "caution": "Some of these results are doubtful; see the notes after them.", "structure": {"cell": {"a": 3.248, "c": 11.594}, "sites": [["Hf", "2g", 0, 0, 0.3181], ["Hf", "2h", 0.5, 0.5, 0.1418], ["Rh", "1a", 0, 0, 0], ["In", "1d", 0.5, 0.5, 0.5]], "relaxed_in": "r²SCAN", "starting_structure": "a guess, made by putting other elements into another crystal's structure, and relaxing or resizing it with learned potentials"}, "values": {"sites": {"Hf1": {"Vzz_1e21_V_per_m2": 16.6, "asymmetry": 0.0, "isotope": "177Hf", "quadrupole_coupling_size_MHz": 1349, "highest_NQR_line_MHz": 289}, "Hf2": {"Vzz_1e21_V_per_m2": 2.5, "asymmetry": 0.0, "isotope": "177Hf", "quadrupole_coupling_size_MHz": 204, "highest_NQR_line_MHz": 43.6}, "Rh": {"Vzz_1e21_V_per_m2": -4.87, "asymmetry": 0.0}, "In": {"Vzz_1e21_V_per_m2": -6.76, "asymmetry": 0.0, "Vzz_axis": "along c", "isotope": "115In", "quadrupole_coupling_size_MHz": 126, "highest_NQR_line_MHz": 21.0}}}, "ground_state": {"method": "r²SCAN", "program": "dft", "energy_above_hull_meV_per_atom": 0, "magnetic_order": "none"}, "notes_on_the_results": {"notes": ["By Löwdin's projections, In's p orbital along the axis of Vzz holds 0.91 electrons, and the two across it 0.77 each on average. These counts move charge from anions to cations, so they compare only between sites with like neighbours, and to about 0.03 electron. In our tests an imbalance of under 0.2 electron followed the gradient poorly.", "At Hf1, Hf2 and Rh, a coarser mesh of k-points may change the gradient by up to a quarter, or by 0.04 × 10²¹ V/m² where it is small."]}, "run_times": {"this_property": ["r²SCAN single point with electric field gradients (6 atoms, 3,240 k-points): 17 s on 16 vCPUs (AMD EPYC).", "r²SCAN single point with electric field gradients (6 atoms, 1,536 k-points): 34 s on 4 vCPUs (AMD EPYC).", "r²SCAN single point (6 atoms, 726 k-points): 27 s on 4 vCPUs (AMD EPYC).", "Together these used 8.6 vCPU-minutes."]}}